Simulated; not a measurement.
{"formula": "HfAu8", "space_group": "I4/mmm", "property": "orbital make-up of the electronic states", "method": {"name": "r²SCAN, with Löwdin's projections of the states", "program": "our DFT code", "known_error": "In our tests on 61 crystals, our DFT code and VASP agreed within 0.05 eV on a centre and 1 point on a share nine times in ten, but another choice of orbitals often changes a share by 10 to 60% of itself, and typically moves a centre by 0.1 eV, or by 0.3 for an early metal's d and 0.7 for a metal's p."}, "notes": ["Our DFT code projects the states on free atoms' orbitals, made orthogonal by Löwdin's method, and our own script averages over energy, so counts and shares are approximate.", "A shell's centre is the mean energy of the middle 80% of its filled states, over all its element's atoms, and its marks are the means around their 10% and 90% points. Its count includes its share of the bonds, so a formally empty shell has one too.", "Energies are from the Fermi level, and states are counted down to −12 eV, or −17 for Hf 5d. A shell may have gaps between its marks, so its centre is a mean and needn't be a level. Weight in a distant band can pull a mark far out, and the centre too.", "Densities of states are of both spins, and are converged to about 5%, except beside narrow peaks and in dips. Those at the Fermi level are averaged over about 0.1 eV, so beside a steep edge they take in its tail.", "These states are calculated without spin–orbit coupling, which would split Au 5d and Hf 5d."], "caution": "Some of these results are doubtful; see the notes after them.", "values": {"filled_shells": {"Hf 5d": {"electrons_per_atom": 3.0, "centre_eV": -3.78, "lower_mark_eV": -6.9, "upper_mark_eV": -0.3}, "Au 5d": {"electrons_per_atom": 9.7, "centre_eV": -4.66, "lower_mark_eV": -6.6, "upper_mark_eV": -2.7}}, "states_at_the_fermi_level_per_eV_per_atom": 0.4, "mean_states_per_eV_per_atom_in_ranges_from_the_fermi_level": {"−1.5 to 0 eV": 0.33, "−0.3 to 0 eV": 0.43, "0 to 0.3 eV": 0.44, "0 to 1.5 eV": 0.44}, "shares_at_the_fermi_level_percent": {"Hf 5d": 33, "Au 5d": 24, "the rest": 43}, "states_at_the_fermi_level_per_eV_per_atom_of_its_element": {"Hf 5d": 1.19, "Au 5d": 0.11}}, "structure": {"cell": {"a": 8.909, "c": 4.059}, "sites": [["Hf", "2a", 0, 0, 0], ["Au", "8h", 0.3372, 0.3372, 0], ["Au", "8i", 0.3298, 0, 0]], "relaxed_in": "r²SCAN", "starting_structure": "a calculated one from the Alexandria database"}, "ground_state": {"method": "r²SCAN", "program": "our DFT code", "energy_above_hull_meV_per_atom": 64, "magnetic_order": "none"}, "notes_on_the_results": {"notes": ["Within 1.5 eV of the Fermi level the density of states, per eV and atom and averaged over about 0.1 eV, is highest (0.56) at +1.05 eV. It stays above half of that from −0.78 to +1.48 eV. Within 1.5 eV of the Fermi level it is lowest (0.16) at −1.10 eV.", "The rest of the states lies in shells that aren't named, such as most elements' outer s, or in no orbital, as between the atoms. At the Fermi level it is so large that the named shells are a poor description. Most metals' empty p shells aren't projected on, so their neighbours' counts and shares take in part of that weight."]}, "run_times": {"this_property": ["Our DFT code, r²SCAN single point with density of states (9 atoms, 10×10×10 k-mesh, 18×18×18 k-mesh for the density of states): 37 s on 16 vCPUs (AMD EPYC)."]}}